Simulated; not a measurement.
{"formula": "CsPaOsO6", "space_group": "Imma", "property": "Mössbauer parameters", "of": {"nucleus": "189Os"}, "method": {"name": "r²SCAN", "program": "dft", "known_error": "These runs use the DFT code's usual PAW data, as the ground state did."}, "notes": ["The parameters are for atoms at rest. Velocities are for the γ ray of 36.2 keV. The coupling is eQVzz, for the ground level's tabulated quadrupole moment Q of +860 mb (Stone, IAEA, INDC(NDS)-0833, 2021).", "The hyperfine field rests on the calculated magnetic order, leaves out its orbital and dipolar parts, which can be as large, and isn't given as a value. It has hardly been tested at this nucleus, and may be several times off.", "The isomer shift is against a source of ¹⁸⁹Ir, from the density at the nucleus by a straight line that is fitted to the measured shifts of 5 sites. So few sites, none of them in an alloy, make the known error itself unsure, and three of them are complex ions, which we calculated in salts of our own choice. We haven't compared this nucleus's calculated couplings with measured ones.", "Spin–orbit coupling is left out, which can move the gradients at and beside Pa and Os. In our tests it moved some heavy elements' by next to nothing, and Bi's in Bi₂Se₃ by over half.", "The gradients are those of the magnetic state, whose order, uneven filling of the orbitals or slight distortion can give a site a gradient or an asymmetry that the structure's symmetry forbids.", "The gradient at Os depends on how its open d shell is filled, which spin–orbit coupling, left out here, can change. In our tests on four salts of Fe with nearly degenerate d orbitals, the splittings were mostly 1.6 to 3 times too large.", "The remaining notes are on the crystal's structure and ground state.", "Few compounds of Pa have been made, so a missing competing phase is likelier than usual.", "Without a U, r²SCAN can turn an insulating oxide or halide with moments into a metal.", "The magnetic orders were compared without spin–orbit coupling, which is strong on Os, and can change which is lowest.", "r²SCAN can give a metal moments that are too large, or that the real one lacks, and can choose the wrong order."], "caution": "The crystal's structure or ground state is in some doubt; see the notes after the results.", "values": {"sites": {"Os": {"isomer_shift_mm_per_s": -0.93, "quadrupole_coupling_mm_per_s": -12.3, "Vzz_1e21_V_per_m2": -17.3, "asymmetry": 0.35, "Vzz_axis": "at 28° to its shortest bond (to O)", "contact_hyperfine_field_T": null}}}, "structure": {"cell": {"a": 7.34, "b": 7.935, "c": 10.746}, "sites": [["Cs", "4e", 0, 0.25, 0.6047], ["Pa", "4a", 0, 0, 0], ["Os", "4c", 0.25, 0.25, 0.25], ["O", "4e", 0, 0.25, 0.2842], ["O", "4e", 0, 0.25, 0.9222], ["O", "16j", 0.2154, 0.0799, 0.1269]], "relaxed_in": "r²SCAN", "starting_structure": "a calculated one from the Alexandria database"}, "ground_state": {"method": "r²SCAN", "program": "dft", "energy_above_hull_meV_per_atom": 40, "magnetic_order": "antiferromagnetic"}, "notes_on_the_results": {"notes": ["At Os the calculation gives a contact hyperfine field of size 48.2 T.", "By Löwdin's projections in the DFT code, Os's d orbitals hold 5.59 electrons, and dxy + dx²−y² − (dxz + dyz)/2 − dz² is −0.20, with z along the axis of Vzz. These counts move charge from anions to cations, so they compare only between sites with like neighbours, and to about 0.03 electron. A positive imbalance makes Vzz more positive, but uneven p orbitals, which aren't counted, often outweigh it.", "The remaining notes are on the crystal's structure and ground state.", "Spin–orbit coupling takes the ground state's density of states at the Fermi level from 0.56 to 0.40 per eV per atom. So large a change may come from a sharp peak, and is then unreliable."]}, "run_times": {"this_property": ["r²SCAN single point with electric field gradients (36 atoms, 180 k-points, spin-polarised): 5.2 min on 16 vCPUs (Intel Xeon).", "r²SCAN single point with electric field gradients on a coarser k-mesh as a check (36 atoms, 90 k-points, spin-polarised): 2.8 min on 16 vCPUs (Intel Xeon).", "r²SCAN single point (36 atoms, 192 k-points, spin-polarised): 2.9 min on 16 vCPUs (Intel Xeon).", "Together these used 2.9 vCPU-hours."]}}